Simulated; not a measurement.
{"formula": "Sr2Cu6Ge2P3", "space_group": "I4/mmm", "property": "Bader charges", "method": {"name": "r²SCAN, with Bader's analysis of the density", "program": "our DFT code", "known_error": "In our tests on over 100 crystals, our DFT code's and VASP's mean charges of an element differed by 0.01 e in the median, and by about 0.3 e at most, in perchlorates, where our DFT code's match a calculation with all the electrons."}, "notes": ["Sites are numbered by element in the order of the structure's list, and are given only where an element's atoms differ by 0.05 e or more.", "A Bader charge is not an oxidation state: in a salt it's usually smaller, and in an alloy it also counts how the atoms share the space.", "Our own script averages the atoms' charges, and gives any maximum of the density on a bond between two like atoms of a non-metal or metalloid to those atoms.", "Electrons between the atoms, as in an electride, count as an atom's unless the density has a maximum there."], "structure": {"cell": {"a": 4.123, "c": 25.247}, "sites": [["Sr", "4e", 0, 0, 0.1519], ["Cu", "4d", 0, 0.5, 0.25], ["Cu", "8g", 0, 0.5, 0.05], ["Ge", "4e", 0, 0, 0.3983], ["P", "2a", 0, 0, 0], ["P", "4e", 0, 0, 0.3012]], "relaxed_in": "r²SCAN", "starting_structure": "a calculated one, made by putting other elements into a structure from the Materials Project or the Crystallography Open Database and relaxing it with the learned potential PET-OMat"}, "values": {"mean_charges_e": {"Sr": 1.37, "Cu": 0.14, "Ge": -0.36, "P": -0.95}, "charges_of_unlike_sites_e": {"Cu1": 0.2, "Cu2": 0.11, "P1": -0.73, "P2": -1.06}, "mean_basin_volumes_Å3": {"Sr": 17.0, "Cu": 13.5, "Ge": 19.6, "P": 20.1}}, "ground_state": {"method": "r²SCAN", "program": "our DFT code", "energy_above_hull_meV_per_atom": 41, "magnetic_order": "none"}, "run_times": {"this_property": ["Our DFT code, r²SCAN single point with Bader charges (13 atoms, 400 k-points): 45 s on 4 vCPUs (AMD EPYC)."]}}